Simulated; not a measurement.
{"formula": "C10H7BF2", "space_group": "P2_1/c", "property": "spin–orbit splittings at the band edges", "method": {"name": "r²SCAN with spin–orbit coupling", "program": "dft", "known_error": "In our tests on 11 semiconductors with no atom heavier than tellurium, r²SCAN's split-off energies were typically 5% under the measured ones (in Carrier and Wei, arXiv:cond-mat/0403409), while its gaps are usually too narrow, and its spin splittings have had only one test against measurement (Sakano et al., arXiv:1205.3005)."}, "notes": ["The bands, and so the gap, were made self-consistent with spin–orbit coupling, with no atom moved.", "The crystal has an inversion, which with time reversal keeps every level twofold, so no band's spins are split.", "Coordinates of k are in the reciprocal axes of the conventional cell.", "The remaining notes are on the crystal's structure and ground state.", "In a crystal of molecules, the gap in r²SCAN+rVV10 was typically 35 to 45% narrower than by G₀W₀ in our tests."], "structure": {"cell": {"a": 7.662, "b": 15.575, "c": 6.754, "beta": 106.28}, "sites": [["C", "4e", 0.0155, 0.1325, 0.3702], ["C", "4e", 0.0324, 0.6897, 0.6455], ["C", "4e", 0.056, 0.5996, 0.6529], ["C", "4e", 0.1432, 0.226, 0.8977], ["C", "4e", 0.1672, 0.1867, 0.4063], ["C", "4e", 0.1607, 0.6641, 0.1752], ["C", "4e", 0.1876, 0.7449, 0.6825], ["C", "4e", 0.2262, 0.5641, 0.6937], ["C", "4e", 0.3609, 0.7059, 0.7238], ["C", "4e", 0.3795, 0.6181, 0.7286], ["H", "4e", 0.0368, 0.0636, 0.3786], ["H", "4e", 0.0636, 0.0592, 0.8732], ["H", "4e", 0.2445, 0.005, 0.1994], ["H", "4e", 0.2592, 0.183, 0.9253], ["H", "4e", 0.3024, 0.1594, 0.4391], ["H", "4e", 0.4808, 0.7459, 0.7511], ["H", "4e", 0.4865, 0.0897, 0.741], ["B", "4e", 0.3124, 0.5964, 0.2171], ["F", "4e", 0.2701, 0.5129, 0.2012], ["F", "4e", 0.4905, 0.612, 0.2722]], "relaxed_in": "r²SCAN+rVV10", "starting_structure": "a measured one from the Crystallography Open Database"}, "values": {"r²SCAN_gap_without_the_coupling_eV": 2.68, "r²SCAN_gap_with_the_coupling_eV": 2.68, "valence_top_at": "Γ", "conduction_bottom_at": "near k = (0.44, 0.17, −0.02)", "valence_spin_splitting_meV": 0, "valence_spin_splitting_coefficient_α_eV_Å": 0, "conduction_spin_splitting_meV": 0, "conduction_spin_splitting_coefficient_α_eV_Å": 0}, "ground_state": {"method": "r²SCAN+rVV10", "program": "dft", "energy_above_hull_meV_per_atom": 125, "magnetic_order": "none"}, "notes_on_the_results": {"notes": ["Without the coupling, neither edge is a threefold level that lies clear of the other bands, so no split-off energy is given.", "The remaining notes are on the crystal's structure and ground state.", "Its volume ends 6% smaller than in the measured structure from which it began. The calculation leaves out thermal and zero-point expansion."]}, "run_times": {"this_property": ["r²SCAN single point, 2 runs (80 atoms): 8 s (12 k-points) and 12 s (60 k-points) on 16 vCPUs (AMD EPYC).", "r²SCAN single point with band energies, 2 runs (80 atoms, 12 k-points): 14 s (bands at 47 k-points) and 20 s (bands at 20 k-points) on 16 vCPUs.", "r²SCAN+SOC single point with band energies (80 atoms, 12 k-points, with a search for the band edges over many further k-points): 41 s on 16 vCPUs (AMD EPYC).", "Together these used 25 vCPU-minutes."]}}